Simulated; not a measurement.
{"formula": "KNa2AcBr6", "space_group": "R3", "property": "Bader charges", "method": {"name": "r²SCAN+rVV10, with Bader's analysis of the density", "program": "our DFT code", "known_error": "In our tests on over 100 crystals, our DFT code's and VASP's mean charges of an element differed by 0.01 e in the median, and by about 0.3 e at most, in perchlorates, where our DFT code's match a calculation with all the electrons."}, "notes": ["A Bader charge is not an oxidation state: in a salt it's usually smaller, and in an alloy it also counts how the atoms share the space.", "Our own script averages the atoms' charges, and gives any maximum of the density on a bond between two like atoms of a non-metal or metalloid to those atoms.", "The values leave out spin–orbit coupling.", "The remaining notes are on the crystal's structure and ground state.", "The gap of a halide in r²SCAN+rVV10 is typically 25 to 35% too narrow, by our tests.", "With spin–orbit coupling a gap in r²SCAN+rVV10 is usually too narrow, so it needn't be nearer the real one than the gap without."], "values": {"mean_charges_e": {"K": 0.85, "Na": 0.88, "Ac": 2.18, "Br": -0.8}, "mean_basin_volumes_Å3": {"K": 22.1, "Na": 9.6, "Ac": 26.3, "Br": 44.6}}, "structure": {"cell": {"a": 7.643, "c": 20.312}, "sites": [["K", "3a", 0, 0, 0], ["Na", "3a", 0, 0, 0.2043], ["Na", "3a", 0, 0, 0.7113], ["Ac", "3a", 0, 0, 0.5128], ["Br", "9b", 0.0321, 0.3465, 0.7819], ["Br", "9b", 0.0675, 0.7193, 0.2805]], "relaxed_in": "r²SCAN+rVV10", "starting_structure": "a calculated one from the Alexandria database"}, "ground_state": {"method": "r²SCAN+rVV10", "program": "our DFT code", "energy_above_hull_meV_per_atom": 70, "magnetic_order": "none"}, "notes_on_the_results": {"notes": ["The basins leave out 2% of the cell, where the density is under 0.001 electrons per bohr³."]}, "run_times": {"this_property": ["Our DFT code, r²SCAN+rVV10 single point with Bader charges (10 atoms, 5×5×5 k-mesh): 95 s on 4 vCPUs (Intel Xeon)."]}}